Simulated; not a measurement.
{"formula": "MgGe2Te3", "space_group": "Immm", "property": "refractive index and optical absorption", "method": {"name": "r²SCAN+rVV10 by independent particles, moved to HSE06's gap, without excitons, local fields, phonons or spin–orbit coupling", "program": "dft", "known_error": "In our tests on 54 crystals with direct gaps over 1.2 eV, it missed the refractive index measured below the gap by 3% on average, while Abbe numbers were about a quarter too high, and absorption near the edge was often only half the measured."}, "notes": ["If p, d or f levels of Te form a band edge, spin–orbit coupling mixes them, which can shrink the spread between polarisations.", "Coordinates of k are in the reciprocal axes of the conventional cell."], "caution": "Some of these results are doubtful; see the notes after them.", "structure": {"cell": {"a": 4.228, "b": 5.926, "c": 12.592}, "sites": [["Mg", "2a", 0, 0, 0], ["Ge", "4i", 0, 0, 0.3343], ["Te", "2d", 0.5, 0, 0.5], ["Te", "4j", 0.5, 0, 0.1662]], "relaxed_in": "r²SCAN+rVV10", "starting_structure": "a calculated one from the Alexandria database"}, "values": {"refractive_index_at_long_wavelengths": 5.59, "electronic_permittivity": 31.2, "refractive_index_at_589_nm": 5.05, "refractive_index_at_589_nm_by_polarisation": {"along a": 5.45, "along b": 2.79, "along c": 6.71}, "birefringence_at_long_wavelengths": 1.579, "birefringence_at_589_nm": 3.918, "abbe_number": null, "onset_of_direct_absorption_at_1_per_μm_eV": 0.99, "onset_above_band_gap_eV": 0.54, "onset_of_direct_absorption_at_10_per_μm_eV": 1.14, "direct_absorption_at_589_nm_per_μm": 73, "efficiency_of_an_ideal_solar_cell_0.5_μm_thick_by_direct_absorption_percent": 8.6}, "ground_state": {"method": "r²SCAN+rVV10", "program": "dft", "energy_above_hull_meV_per_atom": 61, "magnetic_order": "none"}, "notes_on_the_results": {"notes": ["Every transition is moved up by 0.27 eV, which makes the least direct gap 0.99 eV, as in HSE06. The band gap in HSE06 is 0.45 eV, and without phonons nothing is absorbed between the two.", "The transition across r²SCAN+rVV10's least direct gap, at a point near k = (0.01, 0.59, 0.01), is allowed: its Kane energy 2|p|²/m is 6.01 eV, as a mean over polarisations (0.00 along a, 18 along b and 0.00 along c).", "Some polarisation reaches 1 per μm at 0.99 eV, and at 1.25 eV all of them do, a spread of 0.26 eV. By axis, it is first reached at 1.02 eV along a, 0.99 eV along b and 1.25 eV along c.", "Up to 8 eV, the mean ε₂, smoothed, has peaks of 49 at 1.5 eV and 6.9 at 6.8 eV.", "Light of 589 nm lies above the direct gap, so the index there is the real part of a complex one, which we haven't tested and which can change fast with the wavelength. The mean index doesn't rise from 656 nm to 486, where it is 5.20 and 4.22, so it has no Abbe number.", "Sunlight (AM1.5G) offers 66.8 mA/cm² above the band gap of 0.45 eV, of which a film 500 nm thick on a mirror, with no reflection at its front, absorbs 48.4 by direct transitions. With only the radiative loss of a perfect absorber with that gap, a film's efficiency would be 8.6%. With so indirect a gap a real film also absorbs with a phonon's help, as silicon does, and could be far more efficient.", "Spin–orbit coupling, which is left out, narrows the least direct gap by 0.07 eV, and may move the onsets by as much.", "The onsets share the error of HSE06's gap. In our tests on 27 semiconductors to which it gave under 1 eV, HSE06 missed the measured gap by 0.2 eV on average.", "The remaining notes are on the crystal's structure and ground state.", "In r²SCAN+rVV10, a gap as narrow as this crystal's is often half the real one, or less."]}, "run_times": {"this_property": ["HSE06 single point with band energies, 3 runs (6 atoms, 135 k-points): from 27 s (bands at 14 k-points) to 29 s (bands at 11 k-points) on 16 vCPUs (AMD EPYC), summing to 84 s.", "r²SCAN+rVV10 single point with independent-particle optics, 2 runs (6 atoms, 192 k-points): 21 s (1 k-point for the optics, 10 empty bands) and 4.2 min (30 empty bands) on 4 vCPUs (AMD EPYC).", "Together these used 41 vCPU-minutes."]}}